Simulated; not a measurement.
{"formula": "Ba5Ta2O10", "space_group": "Cmc2_1", "property": "electric field gradients and quadrupole couplings", "method": {"name": "r²SCAN", "program": "dft", "known_error": "In our tests on 74 crystals, 83 quadrupole couplings of various elements lay typically 10% from the measured ones, and within 25% four times in five, though small ones can be far off."}, "notes": ["The gradients are for atoms at rest. Vzz is the tensor's principal value of largest size. A coupling is the size of eQVzz/h, for the isotope's tabulated quadrupole moment Q (Stone, IAEA, INDC(NDS)-0833, 2021). A site's number counts its element's sites in the structure's order.", "Spin–orbit coupling is left out, which can move the gradients at and beside Ta. In our tests it moved some heavy elements' by next to nothing, and Bi's in Bi₂Se₃ by over half.", "The remaining notes are on the crystal's structure and ground state.", "In a wide-gap oxide of Ti, V, Nb, Ta, Mo or W, the gap in r²SCAN is typically 0 to 15% below the measured edge of absorption, by our tests."], "caution": "Some of these results are doubtful; see the notes after them.", "structure": {"cell": {"a": 6.058, "b": 10.594, "c": 18.192}, "sites": [["Ba", "4a", 0, -0.0014, 0], ["Ba", "4a", 0, 0.0067, 0.2686], ["Ba", "4a", 0, 0.3138, 0.1122], ["Ba", "4a", 0, 0.3256, 0.8854], ["Ba", "4a", 0, 0.3442, 0.6567], ["Ta", "4a", 0, 0.3328, 0.4637], ["Ta", "4a", 0, 0.3434, 0.3033], ["O", "4a", 0, 0.0718, 0.1334], ["O", "4a", 0, 0.1941, 0.3734], ["O", "4a", 0, 0.475, 0.5259], ["O", "4a", 0, 0.4863, 0.7651], ["O", "8b", 0.2198, 0.4078, 0.3882], ["O", "8b", 0.2299, 0.2368, 0.5094], ["O", "8b", 0.2389, 0.2851, 0.2451]], "relaxed_in": "r²SCAN", "starting_structure": "a guess, made by putting other elements into another crystal's structure, and relaxing or resizing it with learned potentials"}, "values": {"sites": {"Ba1": {"Vzz_1e21_V_per_m2": -10.6, "asymmetry": 0.08, "isotope": "137Ba", "quadrupole_coupling_size_MHz": 60.7, "highest_NQR_line_MHz": 30.4}, "Ba2": {"Vzz_1e21_V_per_m2": -10.6, "asymmetry": 0.5, "isotope": "137Ba", "quadrupole_coupling_size_MHz": 60.5, "highest_NQR_line_MHz": 31.5}, "Ba3": {"Vzz_1e21_V_per_m2": -22.5, "asymmetry": 0.48, "isotope": "137Ba", "quadrupole_coupling_size_MHz": 129, "highest_NQR_line_MHz": 66.7}, "Ba4": {"Vzz_1e21_V_per_m2": -7.49, "asymmetry": 0.97, "isotope": "137Ba", "quadrupole_coupling_size_MHz": 42.8, "highest_NQR_line_MHz": 24.5}, "Ba5": {"Vzz_1e21_V_per_m2": -22.0, "asymmetry": 0.38, "isotope": "137Ba", "quadrupole_coupling_size_MHz": 125, "highest_NQR_line_MHz": 64.2}, "Ta1": {"Vzz_1e21_V_per_m2": 10.9, "asymmetry": 0.49, "isotope": "181Ta", "quadrupole_coupling_size_MHz": 839, "highest_NQR_line_MHz": 175}, "Ta2": {"Vzz_1e21_V_per_m2": -8.96, "asymmetry": 0.64, "isotope": "181Ta", "quadrupole_coupling_size_MHz": 687, "highest_NQR_line_MHz": 141}, "O1": {"Vzz_1e21_V_per_m2": -3.9, "asymmetry": 0.8, "Vzz_axis": "at 13° to its shortest bond (to Ba)", "isotope": "17O", "quadrupole_coupling_size_MHz": 2.41, "highest_NQR_line_MHz": 0.659}, "O2": {"Vzz_1e21_V_per_m2": 1.68, "asymmetry": 0.67, "Vzz_axis": "at 61° to its shortest bond (to Ta)", "isotope": "17O", "quadrupole_coupling_size_MHz": 1.04, "highest_NQR_line_MHz": 0.29}, "O3": {"Vzz_1e21_V_per_m2": -1.75, "asymmetry": 0.56, "Vzz_axis": "towards a neighbouring Ta", "isotope": "17O", "quadrupole_coupling_size_MHz": 1.08, "highest_NQR_line_MHz": 0.308}, "O4": {"Vzz_1e21_V_per_m2": -1.36, "asymmetry": 0.41, "Vzz_axis": "at 13° to its shortest bond (to Ta)", "isotope": "17O", "quadrupole_coupling_size_MHz": 0.844, "highest_NQR_line_MHz": 0.246}, "O5": {"Vzz_1e21_V_per_m2": -1.64, "asymmetry": 0.96, "Vzz_axis": "at 88° to its shortest bond (to Ta)", "isotope": "17O", "quadrupole_coupling_size_MHz": 1.02, "highest_NQR_line_MHz": 0.271}, "O6": {"Vzz_1e21_V_per_m2": -1.93, "asymmetry": 0.28, "Vzz_axis": "at 13° to its shortest bond (to Ta)", "isotope": "17O", "quadrupole_coupling_size_MHz": 1.19, "highest_NQR_line_MHz": 0.353}, "O7": {"Vzz_1e21_V_per_m2": -1.74, "asymmetry": 0.13, "Vzz_axis": "at 18° to its shortest bond (to Ta)", "isotope": "17O", "quadrupole_coupling_size_MHz": 1.07, "highest_NQR_line_MHz": 0.321}}}, "ground_state": {"method": "r²SCAN", "program": "dft", "energy_above_hull_meV_per_atom": 5, "magnetic_order": "none"}, "notes_on_the_results": {"notes": ["By Löwdin's projections, O1's p orbital along the axis of Vzz holds 1.70 electrons, and the two across it 1.64 each on average; O3's p orbital along the axis of Vzz holds 1.65 electrons, and the two across it 1.64 each on average; O6's p orbital along the axis of Vzz holds 1.66 electrons, and the two across it 1.64 each on average. These counts move charge from anions to cations, so they compare only between sites with like neighbours, and to about 0.03 electron. In our tests an imbalance of under 0.2 electron followed the gradient poorly.", "Where the asymmetry is near 1, Vzz's sign and axis say little."]}, "run_times": {"this_property": ["r²SCAN single point with electric field gradients (34 atoms, 72 k-points): 18 s on 16 vCPUs (AMD EPYC).", "r²SCAN single point (34 atoms, 72 k-points): 31 s on 16 vCPUs (AMD EPYC).", "Together these used 13 vCPU-minutes."]}}